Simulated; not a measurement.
{"formula": "MnGe2F6", "space_group": "P2_1/c", "property": "band gap and magnetic moments under pressure", "method": {"name": "r²SCAN+U (U = 1.7 eV on Mn), from cells of slightly less and more volume with the shape and atoms relaxed, at 0 K", "program": "dft", "known_error": "In our tests of r²SCAN on nine mostly stiff crystals without moments, the gap's dE/d ln V was on average 1.0 eV from the measured one and its dE/dP 7 meV per GPa, though a soft crystal's error per GPa can be many times that, and those tests say nothing of a magnet's slopes."}, "notes": ["The remaining notes are on the crystal's structure and ground state.", "In our tests on five chlorides and bromides, the gap in r²SCAN with a U was up to 1.5 eV too narrow. We have tested no fluoride, whose gap may be several eV too narrow.", "r²SCAN+U can choose the wrong magnetic order, or give one to a crystal that really has none."], "caution": "Some of these results are doubtful; see the notes after them.", "values": {"gap_slope_with_pressure_meV_per_GPa": -50.1, "gap_slope_with_log_volume_eV": 0.49, "least_direct_gap_slope_with_log_volume_eV": 0.47, "log_moment_slope_with_log_volume": 0.0, "hydrostatic_bulk_modulus_GPa": 9.7}, "structure": {"cell": {"a": 5.07, "b": 5.927, "c": 10.871, "beta": 114.17}, "sites": [["Mn", "2a", 0, 0, 0], ["Ge", "4e", 0.3469, 0.1218, 0.3456], ["F", "4e", 0.2415, 0.2132, 0.1667], ["F", "4e", 0.2378, 0.096, 0.887], ["F", "4e", 0.2825, 0.7626, 0.6087]], "relaxed_in": "r²SCAN+U (U = 1.7 eV on Mn)", "starting_structure": "a guess, made by putting other elements into another crystal's structure, and relaxing or resizing it with learned potentials"}, "ground_state": {"method": "r²SCAN+U", "program": "dft", "energy_above_hull_meV_per_atom": 44, "band_gap_eV": 4.35, "magnetic_order": "antiferromagnetic"}, "notes_on_the_results": {"notes": ["With 2% less and more volume (steps of 0.02 in ln V), and the shape and atoms relaxed, in the same magnetic order, the pressure changes by +0.22 and −0.17 GPa, which is a bulk modulus of 9.7 GPa. Each 1% of volume changes a by 0.45%, b by 0.66% and c by −0.04%, and the angles too.", "The r²SCAN+U gap changes by −10 meV when squeezed and by +10 meV when stretched, so dE/d ln V is 0.49 eV and dE/dP is −50.1 meV per GPa.", "The least direct gap changes by −9 meV when squeezed and by +9 meV when stretched, so its dE/d ln V is 0.47 eV and its dE/dP is −48.0 meV per GPa.", "The integral of the spin density's size, which is 0.56 μB per atom, changes by 0.00% when squeezed and by 0.00% when stretched, so d ln m/d ln V is 0.00.", "A slope of under 1 eV in the volume is within the method's error, so even its sign is unsure.", "The remaining notes are on the crystal's structure and ground state.", "The crystal's relaxation moved far from the starting structure."]}, "run_times": {"this_property": ["r²SCAN+U relaxation in a fixed cell, 7 runs (18 atoms, 140 k-points, spin-polarised): from 34 s (1 step) to 2.7 min (5 steps) on 16 vCPUs (AMD EPYC), summing to 9.0 min.", "r²SCAN+U single point with band energies, 3 runs (18 atoms, 140 k-points, spin-polarised): from 29 s (bands at 84 k-points) to 52 s (bands at 117 k-points) on 16 vCPUs (AMD EPYC), summing to 2.0 min.", "Together these used 2.9 vCPU-hours."]}}